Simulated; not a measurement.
{"fragment": "SiCl4", "formula": "SiCl4", "face": "tetragonal MoSi₂(110)", "about": "Part of a network of reactions for the thermal atomic layer deposition of MoSi2 on itself. The slab was cut from the crystal at rev-vdW-DF2's lattice (a = 3.215, c = 7.867 Å), and is 6.8 Å thick, with its lowest 50% of atoms held and Mo and Si outermost. In rev-vdW-DF2 its surface energy is 8% above that of the lowest face that was tried, (112), at chemical potentials midway between those of the film's equilibria with its two neighbouring solids. In rev-vdW-DF2's tests of this slab with Cl, CO and an adatom, a finer k-mesh than the energies' moved an energy of adsorption by up to 0.005 eV (0.2%), a wider cell (where the site was the same) by 0.007 eV (0.3%), and more held layers by 0.04 eV (2.1%), where the percentages are of those energies' mean size. The film is taken to be this form of the crystal, though it may grow in another, or be amorphous.", "method": "Plane-wave PAW DFT. rev-vdW-DF2 made the structures and vibrations, from starts that learned potentials proposed, and r²SCAN+rVV10, optB88-vdW and RPBE are single points on those structures. optB88-vdW is close kin to rev-vdW-DF2, so their agreement shows little, and RPBE has no dispersion, so it binds large fragments too weakly. A star marks what is adsorbed. Each fragment is alone in its cell on a clean face, where a film that grows is crowded and rough. Energies are electronic, with no zero-point energy unless they say so. The slab is Mo28Si56, with its lowest 42 atoms held, in a cell of 1.25 nm² by 25 Å, with a dipole correction. Its k-mesh is 2×2 shifted for structures and 3×3 for energies, which are extrapolated from a Gaussian smearing of 0.2 eV. Each energy had a search for lower electronic states. rev-vdW-DF2's also tested for a magnet, and the other methods have spin only where it found one. Free molecules and solids were relaxed in rev-vdW-DF2 too, in cells and meshes of their own, and each method has one cutoff for them and the slab. Atoms count as bonded within 1.22 times the sum of their covalent radii plus 0.1 Å, and hollows of different stacking aren't told apart. Wavenumbers are with the slab held still, so by the reduced mass the stretch of a bond to one of its atoms is too low, by up to about half where that atom is much the lighter.", "search": "The learned potential PET-MAD relaxed 112 starts, which were made by bringing the free molecule down onto the face, and as that could put its centre on the slab, 72 more that were docked. It then tried 96 changes to the lowest. Another learned potential relaxed 144 more starts. DFT relaxed 2 of the proposed structures.", "known_errors": ["Against 9 binding energies of H, O and small molecules on Ru, Rh and Ir, derived from measurements, the mean absolute error was 0.33 eV (29% of the mean size) in rev-vdW-DF2, 0.49 (43%) in r²SCAN+rVV10, 0.33 (29%) in optB88-vdW and 0.29 (25%) in RPBE. In rev-vdW-DF2, all of them were too strong. RPBE's error is mostly that of NH₃ and two alkanes, which it binds too weakly or not at all. In rev-vdW-DF2, 7 differences between them of over 0.2 eV (0.61 on average) were 25% off, and 100% had the right sign. So rev-vdW-DF2 missed our pass mark (0.2 eV and 25%, with differences under 50% off and 85% right in sign). Trends between faces are barely tested. No measured case had a halogen, a precursor or a large ligand, or was on Mo or a compound.", "A random 75 early fragments were searched again, about three times as hard and from another seed. In rev-vdW-DF2 that found a state over 0.1 eV lower (3% of a mean formation energy) in 6 of them, by at most 0.8 eV. The larger ones among them had had about 50 to 65 starts on PET-MAD, where later ones have 112."], "adsorption_energy_eV": {"reaction": "SiCl4(g) → SiCl4*", "rev-vdW-DF2": -1.82, "r²SCAN+rVV10": -1.62, "optB88-vdW": -1.85, "RPBE": -0.37, "range": "1.48 eV, 105% of their mean size (0.23 eV without RPBE)", "signs": "agree"}, "formation_energy_eV": {"reaction": "4 HCl(g) + SiH4(g) → SiCl4* + 4 H2(g)", "rev-vdW-DF2": -4.98, "r²SCAN+rVV10": -4.95, "optB88-vdW": -5.11, "RPBE": -3.12, "range": "1.99 eV, 44% of their mean size (0.16 eV without RPBE)", "signs": "agree"}, "desorption": {"about": "Whole, by detailed balance with an ideal gas, assuming that every collision sticks with no barrier, on 15 sites a nm². It may react sooner. The adsorbate's atoms vibrate harmonically on a rigid slab, with imaginary modes and those under 50 cm⁻¹ raised to that, which understates the entropy of what is loosely bound.", "°C": [200, 300, 400], "rev-vdW-DF2_zero_point_change_on_adsorbing_eV": -0.02, "free_energy_of_adsorption_at_10_Pa_eV": {"rev-vdW-DF2": [-0.64, -0.41, -0.18], "r²SCAN+rVV10": [-0.44, -0.21, 0.02], "optB88-vdW": [-0.67, -0.43, -0.2], "RPBE": [0.81, 1.05, 1.28]}, "log10_rate_constant_per_s": {"rev-vdW-DF2": [-3.0, 0.2, 2.4], "r²SCAN+rVV10": [-0.9, 1.9, 3.9], "optB88-vdW": [-3.3, -0.1, 2.2], "RPBE": [12.5, 13.0, 13.3], "range": [15.8, 13.1, 11.1], "range_without_RPBE": [2.4, 2.0, 1.7]}}, "in_rev-vdW-DF2": {"bonded": "Cl to 1 Mo (×3); Si to 1 Si", "bonds_to_the_slab_Å": {"Cl1–Mo(s)": [2.54], "Si2–Si(s)": [2.45], "Cl3–Mo(s)": [2.54], "Cl4–Mo(s)": [2.58]}, "own_bonds_Å": {"Cl1–Si2": 2.38, "Si2–Cl3": 2.39, "Si2–Cl4": 2.32, "Si2–Cl5": 2.09}, "bader_charge_e": -0.94, "bader_charges_e": {"Cl1": -0.61, "Si2": 1.62, "Cl3": -0.61, "Cl4": -0.64, "Cl5": -0.7}, "work_function_eV": {"clean": 4.45, "with_it": 5.07}, "d_band_centre_of_the_bonded_atoms_when_clean_eV": -0.11, "largest_move_of_a_slab_atom_Å": 0.13, "wavenumbers_cm-1": "52 61 66 69 80 150 154 163 182 194 200 246 274 291 513", "poses_and_their_eV_above_it_on_the_structures_mesh": [["Cl to 1 Mo (×3); Si to 1 Si", 0.0], ["Cl to 1 Mo (×2); Si to 1 Si", 0.42]], "structure_Å": "Cl1 0.00 0.00 2.48; Si2 -1.44 -1.89 2.58; Cl3 -0.79 -4.18 2.47; Cl4 -3.73 -1.46 2.52; Cl5 -1.36 -1.91 4.68; Mo(s) 0.31 0.11 -0.05; Si(s) -1.39 -1.90 0.13; Mo(s) -0.56 -4.41 -0.05; Mo(s) -3.99 -1.40 -0.04"}, "run_times": ["a search for a fragment's poses with the learned potential PET-MAD (89 atoms): 1,124 s on 16 vCPUs (Intel Xeon).", "relaxations with a learned potential, and not DFT (89 atoms): 14 s on one shared H100.", "rev-vdW-DF2 relaxation of a slab, 3 runs (84 to 89 atoms): 23 to 229 s each on 16 vCPUs (AMD EPYC, Intel Xeon).", "rev-vdW-DF2 single point on a slab, with a search for lower electronic states, 3 runs (84 to 89 atoms): 23 to 368 s each on 16 vCPUs (AMD EPYC, Intel Xeon).", "r²SCAN+rVV10 single point on a slab, with a search for lower electronic states, 2 runs (84 to 89 atoms): 89 to 185 s each on 16 vCPUs (AMD EPYC).", "optB88-vdW single point on a slab, with a search for lower electronic states, 2 runs (84 to 89 atoms): 34 to 68 s each on 16 vCPUs (AMD EPYC, Intel Xeon).", "RPBE single point on a slab, with a search for lower electronic states, 2 runs (84 to 89 atoms): 37 to 56 s each on 16 vCPUs (AMD EPYC).", "rev-vdW-DF2 force constants of an adsorbate by finite differences in the DFT code (89 atoms): 706 s on 16 vCPUs (Intel Xeon)."]}